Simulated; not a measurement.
{"formula": "Ag3PSe4", "space_group": "I-42m", "property": "piezoelectric response", "method": {"name": "r²SCAN+rVV10, from the Berry phases and stresses of strained cells, the Born charges and the vibrations at Γ, at 0 K, with the response to a field in r²SCAN", "program": "dft", "known_error": "In our tests of r²SCAN on three crystals like wurtzite, d₃₃ was 2 to 20% from the measured one, and a soft crystal's coefficients, or those whose electrons' and atoms' parts largely cancel, can be much further off."}, "notes": ["The remaining notes are on the crystal's structure and ground state.", "r²SCAN+rVV10 puts Cu's and Ag's filled d levels too high, so such a compound's gap is typically 0.6 to 1.1 eV too narrow, and can close."], "values": {"largest_longitudinal_e_C_per_m2": null, "largest_longitudinal_d_pC_per_N": null, "largest_shear_d_pC_per_N": null, "size_of_hydrostatic_d_pC_per_N": null, "largest_longitudinal_g_mV_m_per_N": null, "largest_thickness_coupling_k2_percent": null, "largest_shear_thickness_coupling_k2_percent": null, "largest_clamped_film_e31f_C_per_m2": null, "largest_harvesting_figure_GPa": null, "e_C_per_m2": null, "d_pC_per_N": null}, "structure": {"cell": {"a": 5.931, "c": 11.221}, "sites": [["Ag", "2a", 0, 0, 0], ["Ag", "4d", 0, 0.5, 0.25], ["P", "2b", 0, 0, 0.5], ["Se", "8i", 0.2183, 0.2183, 0.386]], "relaxed_in": "r²SCAN+rVV10", "starting_structure": "a calculated one from the Open Quantum Materials Database"}, "ground_state": {"method": "r²SCAN+rVV10", "program": "dft", "energy_above_hull_meV_per_atom": 41, "magnetic_order": "none"}, "notes_on_the_results": {"notes": ["No reliable coefficients were found. A vibration at Γ is imaginary, at 26i cm⁻¹, so in r²SCAN+rVV10 the crystal would distort, unless zero-point motion or heat holds it. The response to a strain is given only at a minimum. That vibration's kinetic energy is 68% Ag and 32% Se. Moving the atoms along the vibration at 26i cm⁻¹ would lower the space group to Cm or C2, or further, depending on how its components are combined.", "The remaining notes are on the crystal's structure and ground state.", "Another structure of this formula, one from the Materials Project in space group Pmn2_1, lies 26 meV per atom below the crystal."]}, "run_times": {"this_property": ["r²SCAN+rVV10 finite-difference Γ-point phonons with their ground state, 2 runs (8 atoms): 80 s (200 k-points) and 4.3 min (800 k-points) on 16 vCPUs (AMD EPYC).", "r²SCAN DFPT permittivity and Born charges with their ground state (8 atoms, 200 k-points, 600-point k-mesh for the density and further k-points of its own for the field's response): 61 s on 16 vCPUs (AMD EPYC).", "Together these used 1.8 vCPU-hours."]}}